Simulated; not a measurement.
{"formula": "Li(NH3)BH4", "space_group": "Pnma", "property": "Bader charges", "method": {"name": "r²SCAN+rVV10, with Bader's analysis of the density", "program": "our DFT code", "known_error": "In our tests on over 100 crystals, our DFT code's and VASP's mean charges of an element differed by 0.01 e in the median, and by about 0.3 e at most, in perchlorates, where our DFT code's match a calculation with all the electrons."}, "notes": ["Sites are numbered by element in the order of the structure's list, and are given only where an element's atoms differ by 0.05 e or more.", "A Bader charge is not an oxidation state: in a salt it's usually smaller, and in an alloy it also counts how the atoms share the space.", "Our own script averages the atoms' charges, and gives any maximum of the density on a bond between two like atoms of a non-metal or metalloid to those atoms.", "The remaining notes are on the crystal's structure and ground state.", "The gap in r²SCAN+rVV10 is typically 20 to 30% too narrow, by our tests."], "structure": {"cell": {"a": 5.673, "b": 4.392, "c": 14.001}, "sites": [["Li", "4c", 0.1235, 0.25, 0.0737], ["B", "4c", 0.0785, 0.25, 0.8998], ["N", "4c", 0.4235, 0.25, 0.15], ["H", "4c", 0.2629, 0.25, 0.9454], ["H", "4c", 0.3876, 0.25, 0.2212], ["H", "4c", 0.408, 0.25, 0.5459], ["H", "8d", 0.0291, 0.0666, 0.3616], ["H", "8d", 0.0714, 0.0261, 0.8487]], "relaxed_in": "r²SCAN+rVV10", "starting_structure": "a calculated one from the Materials Project"}, "values": {"mean_charges_e": {"Li": 0.9, "B": 1.79, "N": -1.21, "H": -0.21}, "charges_of_unlike_sites_e": {"H1": -0.67, "H2": 0.39, "H3": -0.68, "H4": 0.4, "H5": -0.66}, "mean_basin_volumes_Å3": {"Li": 3.4, "B": 3.8, "N": 19.8, "H": 8.1}}, "ground_state": {"method": "r²SCAN+rVV10", "program": "our DFT code", "energy_above_hull_meV_per_atom": 0, "magnetic_order": "none"}, "notes_on_the_results": {"notes": ["The basins leave out 4% of the cell, where the density is under 0.001 electrons per bohr³."]}, "run_times": {"this_property": ["Our DFT code, r²SCAN+rVV10 single point with Bader charges (40 atoms, 112 k-points): 12 s on 16 vCPUs (AMD EPYC)."]}}